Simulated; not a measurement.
{"formula": "ZnO2", "space_group": "Pa-3", "property": "quasiparticle band gap", "method": {"name": "G₀W₀ from r²SCAN with the DFT code's correction for the incomplete basis and the self-energy's off-diagonal terms, without phonons or spin–orbit coupling, but for the values that name the coupling", "program": "The DFT code, with the basis correction and the off-diagonal terms from", "known_error": "In our tests on 8 compounds of Zn, G₀W₀ from r²SCAN with the basis correction and the self-energy's diagonal alone missed 4 measured band gaps by 0.3 eV on average (by 11% in the median) and by 0.6 at worst, and was too wide in 3 and too narrow in 1. It lay from 0.13 eV below to 1.20 eV above the 4 measured optical gaps, which excitons can lower, and differed from them by 18% in the median. Spin–orbit coupling was included in those tests. This record also has the off-diagonal terms, which usually narrow the gaps of Zn's oxides. With them and with spin–orbit coupling, in 3 compounds of Zn, G₀W₀ from r²SCAN missed 3 measured band gaps by 0.2 eV on average (by 9% in the median) and by 0.3 at worst, and was too wide in 2 and too narrow in 1."}, "notes": ["For the gap with spin–orbit coupling, each band edge is moved as the coupling moves it in r²SCAN.", "Excitons absorb light below this gap: by some tens of meV in a covalent semiconductor, by up to several tenths of an eV in an oxide, and by 1 to 4 eV where molecular ions or separate groups, such as NO₂⁻ or VO₄³⁻, hold them.", "Coordinates of k are in the reciprocal axes of the conventional cell."], "caution": "The crystal's structure or ground state is in some doubt; see the notes after the results.", "structure": {"cell": {"a": 4.873}, "sites": [["Zn", "4a", 0, 0, 0], ["O", "8c", 0.4122, 0.4122, 0.4122]], "relaxed_in": "r²SCAN", "starting_structure": "a calculated one from the Materials Project"}, "values": {"band_gap_eV": 5.27, "gap_type": "indirect", "valence_top_at": "Γ", "conduction_bottom_at": "near k = (0.18, 0.18, 0.18)", "least_direct_gap_eV": 5.44, "least_direct_gap_at": "near k = (0.25, 0, 0)", "numerical_error_eV": 0.25, "quasiparticle_weight_at_valence_top": 0.78, "quasiparticle_weight_at_conduction_bottom": 0.81, "gap_between_the_same_states_in_r²SCAN_eV": 2.89, "gap_between_the_same_states_with_bare_exchange_eV": 14.4, "band_gap_with_spin_orbit_eV": 5.27, "least_direct_gap_with_spin_orbit_eV": 5.43}, "measured": ["Measured on ZnO2 (Pa-3): band gap 4.6 eV (nanostructure, optical absorption)."], "ground_state": {"method": "r²SCAN", "program": "dft", "energy_above_hull_meV_per_atom": 213, "band_gap_eV": 2.88, "magnetic_order": "none"}, "notes_on_the_results": {"notes": ["On 64 k-points, with the screening and the empty bands cut off at 100 eV, G₀W₀'s gap is an unconverged 4.93 eV between the two states that form the edges with the basis correction, but before the bands mix. Extrapolating the mesh, from 16 and 64 points, changes that by 0.00 eV. The DFT code's own correction for the incomplete basis, taken from two further runs on that finer mesh, one without it and one with it and with the program's own choice of bands and screening cutoff, changes it by +0.43 eV. The self-energy's off-diagonal terms, which let the bands mix, are from one more run on that mesh, and change the gap by −0.10 eV. An edge lies between the mesh's points, where the correction is interpolated. The numerical error is about ±0.25 eV, mostly from the basis. The basis's share of that error isn't measured for this crystal, but is taken as 40% of the correction, and at least 0.25 eV. That of the mixing isn't estimated, and is left out.", "Where r²SCAN mixes Zn's filled 3d levels into the valence top, the off-diagonal terms can undo part of that and raise the top, though no second code has checked by how much.", "The weights Z, the gaps between the same states and any remark on the bands' order are for the states before they mix.", "The compact d levels of Zn converge very slowly with the basis in GW, so where they form a band edge, the gap rests on the DFT code's correction for that basis, and may be off by a few tenths of an eV. Its accuracy isn't established for Zn, where the error may be larger.", "Spin–orbit coupling changes r²SCAN's gap by under 0.02 eV.", "The quasiparticle equation is linearised, but for the off-diagonal terms' effect, which is the difference between its roots with and without them. The weights Z are from the runs without the basis correction.", "The DFT code gives the quasiparticle levels and their correction for the basis, and our own scripts extrapolate them in k-points and interpolate them onto a denser mesh of k-points.", "The remaining notes are on the crystal's structure and ground state.", "Learned potentials relaxed some other structures of this formula and put them higher, and DFT didn't calculate them, so one may still be lower."]}, "run_times": {"this_property": ["G₀W₀@r²SCAN quasiparticle energies with their ground state, 2 runs (12 atoms, 311 bands, 100 eV screening cutoff): 8 s (16 k-points) and 22 s (4×4×4 k-mesh) on 4 vCPUs (AMD EPYC).", "r²SCAN single point with band energies, 2 runs (12 atoms, 5×5×5 k-mesh): 4 s (bands at 6 k-points) and 5 s (bands at 3 k-points) on 4 vCPUs (AMD EPYC).", "G₀W₀@r²SCAN quasiparticle energies without the basis correction, with their ground state (12 atoms, 4×4×4 k-mesh, 311 bands, 100 eV screening cutoff): 62 s on 4 vCPUs (Intel Xeon).", "G₀W₀@r²SCAN quasiparticle energies with the basis correction, with their ground state (12 atoms, 4×4×4 k-mesh, 227 bands, 100 eV screening cutoff): 57 s on 4 vCPUs (Intel Xeon).", "G₀W₀@r²SCAN quasiparticle energies with the basis correction and off-diagonal terms, with their ground state (12 atoms, 4×4×4 k-mesh, 227 bands, 100 eV screening cutoff): 55 s on 4 vCPUs (Intel Xeon).", "r²SCAN+SOC single point with band energies (12 atoms, 5×5×5 k-mesh, with a search for the band edges over many further k-points): 9 s on 16 vCPUs (AMD EPYC).", "Together these used 17 vCPU-minutes."]}}